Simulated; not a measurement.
{"what": "Modifying a surface, as before an etch: added HF, on Ge(111), with one H on each top Ge atom", "coverage": "6 HF molecules in the cell, which is 4.8 per nm², or 2/3 for each (1×1) cell of the unreconstructed face", "series": "The coverage changes, through 1, 2, 3, 4 and 6 in the cell.", "method": "Plane-wave PAW DFT in our DFT code, with a smooth cutoff centred on 570 eV, a Γ-centred 3×3 mesh, a dipole correction, and Gaussian smearing of 0.02 eV, extrapolated to zero. Slabs and gases were relaxed in r²SCAN+rVV10. RPBE, rev-vdW-DF2 and HSE06 are single points on the r²SCAN+rVV10 structures and lattice, and of those only rev-vdW-DF2 has dispersion. The cell keeps the untreated lattice, so a modified layer can be strained. Energies have no zero-point, thermal or spin–orbit terms, and none is a barrier. Each slab's energy had a search for lower electronic states, spin-polarised ones included (a lighter one in HSE06). Each gas is the lowest of a few shapes, in each functional's own lowest spin, which needn't be the measured ground state.", "starting_surface": "Ge₅₄H₁₈, over 124.7 Å². The slab was cut from the bulk crystal, with 3 bilayers and an H-capped back. The lowest bilayer and its H are held.", "search": "Basin hopping with short anneals, on the learned potentials PET-MAD-XS and PET-MAD-S (1.6), which have no spin, tried 17,220 structures, with the added atoms on the surface, in its bonds and beneath it. From the lowest, 400 more were tried on another learned potential. In at least one round the lowest there didn't count, as part of its layer had come off or stood too high. The lowest structures on like materials, at a neighbouring coverage (after a further search), with other added elements and at a lower coverage (with whole molecules added) were also tried here, first on a learned potential. The structure shown was missed by this coverage's own search, and made by adding whole molecules to a lower coverage's lowest. The surface's own atoms could move, but none was added or lost. A structure didn't count if a molecule had come off (but for a hydride that hydrogen bonds hold), if two like added atoms had bonded, if one lay among the held atoms, or if it stood over 6 Å above the starting top. DFT calculated 24 of them and relaxed 22, with PET-MAD-S choosing the optimiser's steps. The lowest in this cell needn't be the real surface's form, nor one that it can reach.", "known_errors": "This kind's check against measurements passed for structures, and missed for energies and levels. In r²SCAN+rVV10, 25 bond lengths of adatoms on metals, Si and Ge were off by a mean 1.3% (0.03 Å), and the commonest site was right in all 30 layers, though for I on Ni(100) the lowest structure was a rebuilt one, and not the measured overlayer. It overbound H, O, Cl and I on metals by a mean 12% of the bond to the free atom (0.41 eV in 14 cases, against a mark of 8%), and by 28% in the four with a halogen. On those 14, rev-vdW-DF2 erred by 12% and RPBE by 5%. They take the lowest calculated coverage, which can be below the measured one. In r²SCAN+rVV10, eight changes of a work function, ionisation energy or electron affinity were off by a mean 38% (0.51 eV, against a mark of 25%), and 11 of 12 measured signs were right. The largest error was 87% (2.6 eV), for O on diamond, where the search found a rebuilt layer that the real surface needn't have. No binding energy was checked on a semiconductor. Against nine measured enthalpies of reactions among main-group gases, the bare electronic energies were off by a mean 2% (0.16 eV) in r²SCAN+rVV10, 8% in RPBE, 5% in rev-vdW-DF2 and 2% in HSE06. Against four of tungsten's fluorides, which also lack spin–orbit coupling, r²SCAN+rVV10 overbound by a mean 7% (0.9 eV). Removal energies haven't been checked against measurements, and aren't etch rates. They can jump by several eV between coverages, with how well the hole heals. Of about 1,600 whose remaining atoms another calculation also reached, a fifth were over 10% lower with the rest in its lowest known form. RPBE's removal energies can be far below the others'. In one test each on Si, TiN and HfO₂, relaxing the slabs in RPBE at its own volume raised them by 1, 5 and 19% (up to 0.65 eV), which closed under a fifth of that difference. A second search, twice as hard and from another seed, ended over 0.05 eV a cell above or below the first in 3 of 78 plain overlayers, and in 33 of 76 rebuilt layers. Those 33 differed by a median 3% of the mean reaction energy (0.04 eV), and four by over 10%. On the same structures and one k-point, VASP differed from our DFT code by a mean 0.7% in both 173 reaction energies (0.01 eV) and 100 removal energies (0.03 eV). Lower structures can still have been missed. A rebuilt layer's shift of levels depends on the structure that its search ended in, which all the methods share. In 76 such layers a second search moved it by a mean 22% (0.24 eV) in r²SCAN+rVV10, and by up to 2 eV, with a change of sign. It moved 78 plain overlayers' shifts by a mean 4%, and seven of those by 0.05 to 0.5 eV.", "lowest_structure_in_r²SCAN+rVV10": "Back bonds broken in the cell: 1. Added atoms that lie beneath a neighbour, other than H on N, O or a halogen: 0. Still whole: 5 of the 6 HF. A whole HF that only dispersion holds didn't count, and might be lower.", "reaction_energies_eV (negative is downhill)": [{"reaction": "HF(g) → HF(surface, split or whole)", "mean_from_the_starting_surface": {"r²SCAN+rVV10": -0.35, "RPBE": -0.08, "rev-vdW-DF2": -0.31, "HSE06": -0.19}, "methods_on_its_sign": "they agree", "mean_from_4_to_6_in_the_cell": {"r²SCAN+rVV10": -0.41, "RPBE": -0.11, "rev-vdW-DF2": -0.35, "HSE06": -0.25}}], "taking_off_an_atom": {"about": "The energy to take one atom of the surface into the gas, alone or with ligands from within 5 Å. PET-MAD-S ranked up to 12 unlike atoms that have enough within that reach, mostly with only their own and the nearest others, and DFT relaxed what the easiest of those left behind. That had no further search, so each value is an upper bound on its reaction's energy in this cell. A lone atom was taken from a modified site. Bonds and moves are net changes, since a like atom can drop into the hole. Only these products were tried.", "from_the_starting_surface": [{"leaves_as": "GeH(g)", "its_unpaired_electrons_in_r²SCAN+rVV10": 1, "energy_eV": {"r²SCAN+rVV10": 5.63, "RPBE": 4.2, "rev-vdW-DF2": 4.74, "HSE06": 5.51}, "methods_on_the_sign": "they agree", "bonds_cut": {"Ge–Ge": 3}, "its_ligands": "It had 1 of its 1 ligand already.", "atoms_tried": 2, "largest_move_of_the_rest_Å": 0.19, "doubts": ["Some of these results are doubtful; see the notes after them."], "notes_on_the_results": {"doubts": ["It has little or no gap in r²SCAN+rVV10, and the mesh was chosen for a slab with one."]}}], "gave_no_value": ["GeF", "GeF₂", "GeF₄"]}, "the_modified_layer": {"about": "All in r²SCAN+rVV10, as means over each group. For the surface's own atoms, two numbers are the values before and after the modification. Bonds are judged by distance. A back bond joins two of the starting surface's atoms, other than H and terminal groups, and counts as broken once it's 25% longer or another atom has gone into it. ICOHP (more negative for a stronger covalent bond, and not a bond energy) and the bond order ICOBI come from our DFT code's own, still provisional projection, and compare only between bonds of the same elements. Bader's charges are left out where their basins are in doubt. Löwdin's depend on the projection, and show only trends.", "added_atoms": [{"atoms": "5 F, bonded to 1 H", "height_over_those_Å": 0.0, "Bader_charge_e": -0.78, "Löwdin_charge_e": -0.46, "F–H": {"length_Å": 0.954, "ICOHP_eV": -9.02, "ICOBI": 0.62}}, {"atoms": "1 F, bonded to 1 Ge", "height_over_those_Å": 1.99, "Bader_charge_e": -0.77, "Löwdin_charge_e": -0.47, "F–Ge": {"length_Å": 1.989, "ICOHP_eV": -3.76, "ICOBI": 0.39}}, {"atoms": "5 H, bonded to 1 F", "height_over_those_Å": 0.0, "Bader_charge_e": 0.75, "Löwdin_charge_e": 0.48, "H–F": {"length_Å": 0.954, "ICOHP_eV": -9.02, "ICOBI": 0.62}}, {"atoms": "1 H, bonded to 1 Ge", "height_over_those_Å": 1.58, "Bader_charge_e": -0.38, "Löwdin_charge_e": -0.09, "H–Ge": {"length_Å": 1.58, "ICOHP_eV": -5.46, "ICOBI": 0.76}}], "lowest_and_highest_added_atom_over_the_starting_top_Å": [-3.32, 1.79], "mean_distance_to_the_nearest_like_added_atom_Å": {"H": 2.64, "F": 2.49}, "the_surface's_atoms": [{"atoms": "1 Ge, bonded to 1 F of the added atoms", "rise_Å": 1.07, "Bader_charge_e": [0.0, 0.45], "change_of_Löwdin_charge_e": 0.38, "back_bonds_an_atom": {"before": 4.0, "kept": 3.0, "broken": 1.0}, "kept_back_bonds": {"to": "Ge", "length_Å": [2.438, 2.462], "ICOHP_eV": [-5.29, -5.32], "ICOBI": [0.904, 0.882]}}, {"atoms": "1 Ge, bonded to 1 H of the added atoms", "rise_Å": -0.13, "Bader_charge_e": [0.0, 0.26], "change_of_Löwdin_charge_e": 0.1, "back_bonds_an_atom": {"before": 4.0, "kept": 3.0, "broken": 1.0}, "kept_back_bonds": {"to": "Ge", "length_Å": [2.449, 2.441], "ICOHP_eV": [-5.25, -5.31], "ICOBI": [0.889, 0.9]}}], "broken_back_bonds_in_the_cell": 1, "held_by_hydrogen_bonds_alone": {"HF": 5}}, "levels_eV": {"about": "The edges are the highest filled and lowest empty levels on the mesh, from the vacuum over the top face. The whole slab's are often states of its untreated back, so the upper half's take only levels with a third or more of their weight above about the starting slab's middle, and can jump by 1 eV or more as a level crosses that share. They are a thin slab's, which may be surface states, and aren't the bulk's ionisation energy or electron affinity.", "edges": {"r²SCAN+rVV10": {"before": {"whole_slab": [-4.54, -3.73], "upper_half": [-4.54, -3.73]}, "after": {"whole_slab": [-5.41, -4.59], "upper_half": [-5.41, -4.59]}}, "HSE06": {"before": {"whole_slab": [-4.7, -3.52], "upper_half": [-4.7, -3.52]}, "after": {"whole_slab": [-5.6, -4.4], "upper_half": [-5.6, -4.4]}}}, "rise_of_the_vacuum_level_over_the_held_atoms'_potential": {"r²SCAN+rVV10": 0.87, "RPBE": 0.84, "rev-vdW-DF2": 0.83, "HSE06": 0.89}}, "other_structures": {"others_that_r²SCAN+rVV10_relaxed_to_within_0.01_to_0.2_eV_a_cell": 3, "some_with_other_sites_or_bonds (which needn't be the next lowest)": [{"r²SCAN+rVV10_energy_above_this_one_eV_a_cell": 1.04, "added_atoms": "6 H bonded to 1 Ge; 3 F bonded to 1 Ge; 3 F bonded to 2 Ge. Broken bonds of the surface's own: 9. New ones: 3."}]}, "structure": {"about": "Relaxed in r²SCAN+rVV10, in Cartesian Å, and without its 27 deepest atoms.", "cell": [[12.0, 0.0, 0.0], [-6.0, 10.392, 0.0], [0.0, 0.0, 30.0]], "added": ["F 6.10 1.17 14.16", "H 6.08 0.21 14.12", "F -3.99 9.19 14.06", "F 0.06 9.09 14.00", "H 6.54 8.52 13.83", "H -3.22 8.73 13.74", "H -0.77 8.68 13.69", "F 5.71 8.15 13.59", "H 7.37 1.91 13.57", "F 8.09 2.36 13.14", "F -1.98 8.11 13.11", "H -2.00 8.08 9.06"], "others": ["H 7.59 6.62 12.51", "H 3.96 0.52 12.48", "H 0.47 6.64 12.46", "H 0.02 0.09 12.40", "H -1.89 3.53 12.39", "H 2.04 10.26 12.38", "H 5.90 3.54 12.37", "H 3.91 6.88 12.37", "H 1.99 3.47 12.34", "Ge -2.00 8.08 11.12", "Ge 7.88 6.84 11.02", "Ge 3.99 0.15 10.99", "Ge 0.13 6.85 10.97", "Ge 0.00 0.02 10.87", "Ge -1.98 3.47 10.86", "Ge 2.02 10.38 10.86", "Ge 5.99 3.48 10.84", "Ge 3.98 6.92 10.84", "Ge 2.00 3.47 10.80", "Ge 5.99 8.09 10.11", "Ge 6.02 1.16 10.09", "Ge 10.00 1.16 10.08", "Ge 8.01 4.60 10.07", "Ge 1.98 1.15 10.04", "Ge 2.00 8.09 10.02", "Ge 4.00 4.62 10.02", "Ge -0.01 4.61 10.02", "Ge 6.00 8.08 7.66", "Ge 6.00 1.16 7.64", "Ge 10.00 1.16 7.63", "Ge 7.99 4.62 7.63", "Ge 2.01 1.16 7.61", "Ge 2.00 8.07 7.60", "Ge 4.00 4.62 7.60", "Ge 0.01 4.62 7.59", "Ge -2.00 8.08 7.48", "Ge 4.01 9.24 6.80", "Ge 8.00 2.31 6.80", "Ge 6.00 5.78 6.80", "Ge 0.00 2.31 6.80", "Ge -4.03 9.25 6.79", "Ge 4.01 2.31 6.79", "Ge 0.03 9.26 6.79", "Ge -2.00 5.74 6.79", "Ge 2.00 5.77 6.78"]}, "run_times": ["r²SCAN+rVV10 relaxation of the starting surface in our DFT code, with other functionals' single points (72 atoms): 608 s on 16 vCPUs (AMD EPYC).", "r²SCAN+rVV10 relaxations of a gas in our DFT code, with other functionals' single points, 2 runs (2 atoms): 582 to 1,851 s each on 8 vCPUs (AMD EPYC).", "relaxations with the treatment undone, on the learned potential PET-MAD-S (1.6): 28 s on 16 vCPUs (Intel Xeon 6975P-C).", "r²SCAN+rVV10 relaxations of the surfaces that products leave behind, in our DFT code, with other functionals' single points (70 atoms): 3,005 s on 16 vCPUs (AMD EPYC).", "HSE06 single points in our DFT code, from r²SCAN+rVV10's states (70 atoms): 98 s on one H200.", "a look for atoms to remove, on the learned potential PET-MAD-S (1.6), 2 runs: 20 to 100 s each on 16 vCPUs (AMD EPYC 9755, Intel Xeon).", "basin hopping on the learned potentials PET-MAD-XS and PET-MAD-S (1.6), 6 runs (84 atoms): 1,499 to 2,551 s each on 16 vCPUs (AMD EPYC, Intel Xeon).", "random changes to structures, with no calculation, 2 runs: 4 to 5 s each on 4 vCPUs (AMD EPYC).", "relaxations with a learned potential, and not DFT, 9 runs (84 atoms): 1 to 36 s each on one shared H100.", "r²SCAN+rVV10 relaxations of a coverage's candidates in our DFT code, with other functionals' single points, 3 runs (84 atoms): 2,727 to 4,476 s each on 16 vCPUs (AMD EPYC, AMD EPYC 9755, Intel Xeon 6975P-C).", "r²SCAN+rVV10 relaxations of the surfaces that products leave behind, in our DFT code, with other functionals' single points (82 atoms): 2,610 s on 32 vCPUs (AMD EPYC).", "HSE06 single points in our DFT code, from r²SCAN+rVV10's states (84 atoms): 77 s on one H100."]}